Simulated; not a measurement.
{"formula": "CaSc2S4", "space_group": "Pnma", "property": "doping limits", "method": {"name": "r²SCAN supercells of the charged native defects, at one k-point, corrected for their size, and set against HSE06's band edges", "program": "VASP 6.6.1, with our DFT code for the band edges and the permittivity, and pydefect 0.10.1 for the correction", "known_error": "Where two crystals' limits differed by 0.75 eV or more, the one with the lower value had reached the higher measured carrier density in 26 of 26 p-type pairs, mostly against three oxides, and 36 of 47 n-type ones, and in wide gaps the limits can be too hopeful by 0.7 eV or more."}, "notes": ["The limits are from vacancies of Ca, Sc and S; interstitial Ca, Sc and S; the antisites S on Ca, S on Sc, Ca on S, Sc on S, Sc on Ca and Ca on Sc. Of the sites of S, only three were calculated. Net charges are in brackets, with any spin. With its electrons paired, each is taken at its usual charges, or, if it has none, at growing charges of both signs, up to one that is too great for it, and beyond 4 only as far as its ions' full charges lead. Unpaired electrons are tried where one of those states has a level for them. A listed state needn't be the defect's stable one anywhere in the gap, and at a high charge may include carriers that the host traps beside it. The supercell has 84 atoms, and its images lie 11.2 Å apart. There, at one mean-value k-point, away from Γ, VASP relaxed 109 defect structures with PBEsol, and then, with r²SCAN, each defect's best at each charge that it held. A relaxation stops, often at its first step in the second functional, once it is predicted to gain under 4 meV more in the first or 8 meV in the second, and that gain is counted. One that runs out of steps may have up to 50 meV left. The size correction (after Kumagai and Oba) uses a static permittivity of 17.9 to 20.0 by axis.", "A limit is the Fermi level at which the first of these native defects costs nothing, and says nothing of whether a dopant dissolves or is shallow.", "The remaining notes are on the crystal's structure and ground state.", "The gap in r²SCAN is typically 20 to 30% too narrow, by our tests."], "values": {"host_band_gap_eV": 2.27, "p_type_limit_above_valence_band_eV": -0.04, "n_type_limit_below_conduction_band_eV": -0.09, "growth_for_these_limits": "the best for each doping"}, "structure": {"cell": {"a": 11.541, "b": 3.735, "c": 13.491}, "sites": [["Ca", "4c", 0.2399, 0.25, 0.1668], ["Sc", "4c", 0.0574, 0.25, 0.3879], ["Sc", "4c", 0.0857, 0.25, 0.9033], ["S", "4c", 0.0916, 0.25, 0.5748], ["S", "4c", 0.298, 0.25, 0.831], ["S", "4c", 0.3747, 0.25, 0.533], ["S", "4c", 0.4668, 0.25, 0.285]], "relaxed_in": "r²SCAN", "starting_structure": "a measured one from the Crystallography Open Database"}, "ground_state": {"method": "r²SCAN", "program": "our DFT code", "energy_above_hull_meV_per_atom": 0, "magnetic_order": "none"}, "notes_on_the_results": {"notes": ["Aligned by the mean electrostatic potential, HSE06's valence-band top lies 0.33 eV below r²SCAN's, and its conduction-band bottom 0.28 eV above r²SCAN's, whose gap is 1.66 eV with the supercell's settings. The chemical potentials are bounded by the crystal's competing phases, calculated in our DFT code with r²SCAN at 0 K. Any lower form of its own formula is ignored.", "p-type limit: −0.04 eV, counted from the valence-band top into the gap, and so inside the band. Only with the Fermi level there would Sc on Ca (+) cost nothing. By HSE06's edges that is too near the edge to tell whether p-type doping is hindered. This is in the growth that favours p-type doping most, with chemical potentials, counted from the elements at 0 K, of −4.92 eV for Ca, −5.51 eV for Sc and 0.00 eV for S, in equilibrium with elemental S and solid CaS from the Materials Project.", "In that growth, with the Fermi level at the valence-band top, the formation energies, in the order in which the donors would pin it, are 0.04 eV for Sc on Ca (+), 0.37 eV for the S vacancy (2+), 1.31 eV for interstitial Sc (3+), 3.61 eV for Sc on S (5+), 3.03 eV for Ca on S (4+), 0.84 eV for S on Sc (+), 1.83 eV for S on Ca (2+), 4.09 eV for Sc on S (4+, spin 1/2), 2.32 eV for interstitial Ca (2+), 2.83 eV for interstitial Sc (2+, spin 1/2), 4.42 eV for Ca on S (3+, spin 1/2), 5.28 eV for Sc on S (3+, spin 1), 6.28 eV for Ca on S (2+), 6.80 eV for Sc on S (2+, spin 1/2) and 8.98 eV for Sc on S (+). Sc on Ca (+) has 8 S at 2.73 to 3.26 Å, where Ca had 8 S at 2.91 to 3.22 Å.", "n-type limit: −0.09 eV, counted from the conduction-band bottom into the gap, and so inside the band. Only with the Fermi level there would the Ca vacancy (2−) cost nothing. By HSE06's edges that is too near the edge to tell whether n-type doping is hindered. This is in the growth that favours n-type doping most, with chemical potentials, counted from the elements at 0 K, of −2.91 eV for Ca, −2.49 eV for Sc and −2.01 eV for S, in equilibrium with solid CaS from the Materials Project and solid Sc₃S₄ (structure by analogy). The limit depends on how stable solid Sc₃S₄ really is, for which only a predicted structure was used.", "In that growth, with the Fermi level at the conduction-band bottom, the formation energies, in the order in which the acceptors would pin it, are 0.18 eV for the Ca vacancy (2−), 0.37 eV for Ca on Sc (−), 1.33 eV for the Sc vacancy (3−), 3.65 eV for S on Ca (4−), 3.87 eV for S on Ca (3−, spin 1/2), 2.76 eV for interstitial S (2−), 4.70 eV for S on Sc (3−), 3.21 eV for the Sc vacancy (2−, spin 1/2), 3.76 eV for S on Ca (2−), 5.58 eV for S on Sc (2−, spin 1/2), 3.32 eV for interstitial S (−, spin 1/2), 5.09 eV for S on Ca (−, spin 1/2) and 6.32 eV for S on Sc (−). Where a defect costs more at a greater charge, by these energies it never takes that charge with the Fermi level in the gap. Around the Ca vacancy (2−), its 8 nearest S (at first 2.91 to 3.22 Å away) move about 0.1 Å outwards.", "S on Ca (4+), S on Ca (+), S on Ca (3+), S on Sc (3+) and S on Sc (2+) are left out, since each doesn't hold that charge here, and takes electrons from the valence band or from distant atoms. The S vacancy (2−), the S vacancy (−), S on Sc (5−), S on Sc (4−), Ca on S (2−), Ca on S (−) and Sc on S (−) are left out, since each doesn't hold that charge here, and gives electrons to the conduction band or to distant atoms. Whether a defect holds a charge was tested only in PBEsol or r²SCAN, so a state that is left out might be held with the Fermi level between r²SCAN's band edge and HSE06's. Both limits lie beyond r²SCAN's own band edges, so such a state could pin the Fermi level sooner. A hole or an electron in a wide orbital that is made of a band's own states is taken to move with that band's edge from r²SCAN to HSE06. The formation energies above include that change, which is 0.33 eV for the Sc vacancy (2−, spin 1/2) and 0.28 eV for S on Ca (3−, spin 1/2)."]}, "run_times": {"this_property": ["Our DFT code, r²SCAN single point (28 atoms, 20 k-points): 19 s on 4 vCPUs (Intel Xeon 6975P-C).", "Our DFT code, HSE06 single point with band energies (28 atoms, 24 k-points, bands at 2 k-points): 3.5 min on 32 vCPUs (AMD EPYC).", "Our DFT code, r²SCAN single point with band energies (28 atoms, 48 k-points, bands at 4 k-points): 11 s on 16 vCPUs (AMD EPYC).", "Our DFT code, r²SCAN DFPT Γ-point phonons, permittivity and Born charges with their ground state (28 atoms, 24 k-points, further k-points of its own for the field's response): 3.0 min on 16 vCPUs (AMD EPYC).", "pydefect, finite-size charge corrections, 139 runs: 2 to 4 s each on 4 vCPUs, summing to 5.0 min.", "Its runs, timed or not, include those on the perfect crystal, and any on an element, but not those behind its hull of competing phases."]}}